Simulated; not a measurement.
{"formula": "BaRhNbO6", "space_group": "C2", "property": "magnetic ordering temperature, exchange couplings and magnons", "method": {"name": "r²SCAN fit to collinear orders' energies, with a classical Monte Carlo", "program": "The DFT code and UppASD 6.0.2", "known_error": "On insulators in our tests, it came within a quarter of the measured ordering temperature for 8 of 17, and was mostly too high."}, "notes": ["These values belong to the calculated collinear order, which may well not be the real one, and another order would have others.", "The couplings are from the energies of collinear orders, with the relaxed crystal held. 32 runs were made, in cells of up to 72 atoms. The k-meshes have 20 to 40 points.", "The model leaves out anisotropy, which can hold a collinear order against a small gain.", "The Curie–Weiss temperature is much rougher than an ordering temperature, and can have the wrong sign where couplings compete.", "A coupling's neighbours are the number of such pairs that an atom of its first site has, on average.", "With the same couplings, quantum spins S would have mean-field and Curie–Weiss temperatures (S + 1)/S times as large as these classical ones.", "The remaining notes are on the crystal's structure and ground state.", "r²SCAN can choose the wrong magnetic order, or give one to a crystal that really has none."], "caution": "Some of these results are doubtful; see the notes after them.", "values": {"neel_temperature_K": null, "mean_field_temperature_K": null, "curie_weiss_temperature_K": -12, "model_keeps_the_order": false, "magnon_bandwidth_meV": null, "mean_spins_with_what_they_induce_μB": {"Rh": 2.0}, "chief_couplings": [{"pair": "Rh–Rh", "distance_Å": 5.13, "neighbours": 1, "spins": "opposed", "J_meV": -0.51}, {"pair": "Rh–Rh", "distance_Å": 5.13, "neighbours": 1, "spins": "parallel", "J_meV": -0.32}, {"pair": "Rh–Rh", "distance_Å": 5.33, "neighbours": 1, "spins": "parallel", "J_meV": 0.07}, {"pair": "Rh–Rh", "distance_Å": 5.35, "neighbours": 1, "spins": "opposed", "J_meV": -0.54}, {"pair": "Rh–Rh", "distance_Å": 5.35, "neighbours": 1, "spins": "parallel", "J_meV": -0.44}, {"pair": "Rh–Rh", "distance_Å": 5.66, "neighbours": 1, "spins": "parallel", "J_meV": 0.17}, {"pair": "Rh–Rh", "distance_Å": 7.51, "neighbours": 1, "spins": "parallel", "J_meV": -0.36}, {"pair": "Rh–Rh", "distance_Å": 7.67, "neighbours": 1, "spins": "opposed", "J_meV": 0.11}, {"pair": "Rh–Rh", "distance_Å": 7.67, "neighbours": 1, "spins": "parallel", "J_meV": 0.1}, {"pair": "Rh–Rh", "distance_Å": 7.76, "neighbours": 1, "spins": "opposed", "J_meV": -0.5}, {"pair": "Rh–Rh", "distance_Å": 7.78, "neighbours": 2, "spins": "half opposed", "J_meV": -0.49}, {"pair": "Rh–Rh", "distance_Å": 7.78, "neighbours": 1, "spins": "opposed", "J_meV": 0.14}, {"pair": "Rh–Rh", "distance_Å": 7.78, "neighbours": 1, "spins": "parallel", "J_meV": 0.08}]}, "structure": {"cell": {"a": 12.403, "b": 9.027, "c": 5.328, "beta": 113.88}, "sites": [["Ba", "2a", 0, 0, 0], ["Ba", "2b", 0, 0.4251, 0.5], ["Rh", "4c", 0.2489, 0.2939, 0.2692], ["Nb", "4c", 0.2287, 0.6355, 0.2048], ["O", "4c", 0.1481, 0.4686, 0.2671], ["O", "4c", 0.1487, 0.2479, 0.8899], ["O", "4c", 0.1521, 0.6436, 0.8061], ["O", "4c", 0.1534, 0.7896, 0.3122], ["O", "4c", 0.154, 0.1698, 0.3922], ["O", "4c", 0.1611, 0.9494, 0.778]], "relaxed_in": "r²SCAN", "starting_structure": "a calculated one from the Alexandria database"}, "ground_state": {"method": "r²SCAN", "program": "dft", "energy_above_hull_meV_per_atom": 109, "magnetic_order": "antiferromagnetic", "kind_of_order_is_decided_in_this_method": false}, "notes_on_the_results": {"notes": ["Some of its fitted couplings may be false, so none of these values can be relied on.", "They are fitted to E = −Σ J e·e over pairs of unit vectors, so a positive J favours parallel spins. There are 20 couplings, out to 9.0 Å, which take in those of longer bonds. Of the couplings, 6 are too small to tell from none, and taken as none. The fit has no separate term for 4 bonds within that reach, the shortest at 7.84 Å, so their couplings are either missing or taken in by others. The fit misses the energies by 0.05 meV per spin, where those energies span 2.6 meV per spin. So large a misfit could hide weak couplings that matter, so the results are rough. One of the orders lies 0.77 meV per spin below the calculated order.", "All of one atom's couplings add up to: Rh +0.62 meV. In such a sum each counts as positive where it favours this order. In the model, parallel spins lie 1.8 meV per spin above this order, with the structure held.", "Cooled in UppASD, the model ends in a spiral or canted state, 0.81 meV per spin below this order. That gain is 72.4% of the cooled state's energy. In that state the Rh–Rh pairs at 5.35 Å that are parallel in this order have a mean cosine of −1.00, and the Rh–Rh pairs at 7.78 Å that are parallel in this order have a mean cosine of −0.87.", "In a classical Monte Carlo (UppASD) the cooled state orders at 4.7 K, against 8.7 K in mean field. Since that state isn't the collinear order that was calculated, neither of its temperatures is given as a value.", "The fit has strong couplings of opposite signs at about 7.7 Å. They may stand in for a longer bond that it lacks, in which case its ordering temperature and magnons may be far off.", "The remaining notes are on the crystal's structure and ground state.", "The crystal's relaxation began in space group P312 with 9 atoms in the primitive cell, and didn't keep that symmetry.", "The pattern of the opposed spins is in doubt, since the order that was lowest in rougher runs seems to lack a change of structure by which the ground state gained.", "Against the structure on which the magnetic orders were first compared, the lowest one's relaxation strains the crystal by up to 1.6% and shifts atoms by up to 0.34 Å.", "Without a U, the gap in r²SCAN of a compound with moments on an open d shell can be several times too narrow.", "The ground state leaves out spin–orbit coupling, which is strong on Rh, and can change or remove the moments, and with them the order and any gap."]}, "run_times": {"this_property": ["r²SCAN single point, 32 runs (spin-polarised): from 43 s (36 atoms, 40 k-points) to 2.0 min (72 atoms, 24 k-points) on 16 vCPUs (AMD EPYC), summing to 46 min.", "UppASD, classical Heisenberg Monte Carlo temperature scan with the model's ground state (4 spins and 28 couplings per cell, supercells of some thousands of spins): 1.9 min on 16 vCPUs (AMD EPYC).", "Together these used 13 vCPU-hours."]}}